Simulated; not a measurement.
{"formula": "Hf3O3N2", "space_group": "Cm", "property": "point defect", "of": {"defect": "N on O's site", "site": ["O", "2a", 0.1095, 0, 0.1823]}, "method": {"name": "HSE06 supercell at one k-point, with the atoms held where r²SCAN left them after a search in PBEsol, and corrected for its size", "program": "VASP 6.6.1, with our DFT code for the band gap and the permittivities, and pydefect 0.10.1 for the correction", "known_error": "This sort of defect wasn't checked systematically, but donors' levels deeper than 0.1 eV were 0.3 eV from measured ones on average, and anion vacancies' 0.5 eV; it binds localised holes less deeply than our study in r²SCAN, by up to 2 eV in the widest gaps."}, "notes": ["Charges from +1 to −1 were calculated, in a supercell of 80 atoms whose images lie 10.6 Å apart. There, at one mean-value k-point, away from Γ, VASP relaxed ten defect structures with PBEsol, and then, with r²SCAN, the best at each charge that the defect held. A relaxation stops, often at its first step in the second functional, once it is predicted to gain under 4 meV more in the first or 8 meV in the second, and that gain is counted. One that runs out of steps may have up to 50 meV left. The size correction (after Kumagai and Oba) uses a static permittivity of 13 to 22 by axis. Of three sites it is on the one that is lowest at a charge of −1, by 0.12 and 0.63 eV in PBEsol. Its other charges were started only there, and on another site its levels may differ. Of the six sites that O has, only three were calculated.", "Only the nearest neighbours are listed, so longer bonds may be left out.", "The remaining notes are on the crystal's structure and ground state.", "The gap in r²SCAN is typically 20 to 30% too narrow, by our tests."], "caution": "Some of these results are doubtful; see the notes after them.", "structure": {"cell": {"a": 10.568, "b": 3.988, "c": 10.609, "beta": 90.64}, "sites": [["Hf", "2a", 0, 0, 0], ["Hf", "2a", 0.0063, 0, 0.3844], ["Hf", "2a", 0.055, 0, 0.6908], ["Hf", "2a", 0.6798, 0, 0.1912], ["Hf", "2a", 0.7188, 0, 0.4992], ["Hf", "2a", 0.7263, 0, 0.8844], ["O", "2a", 0.1095, 0, 0.1823], ["O", "2a", 0.5532, 0, 0.0202], ["O", "2a", 0.6149, 0, 0.6883], ["O", "2a", 0.8179, 0, 0.3276], ["O", "2a", 0.9054, 0, 0.8198], ["O", "2a", 0.9073, 0, 0.5551], ["N", "2a", 0.1588, 0, 0.8652], ["N", "2a", 0.1623, 0, 0.5205], ["N", "2a", 0.5637, 0, 0.3606], ["N", "2a", 0.8168, 0, 0.0552]], "relaxed_in": "r²SCAN", "starting_structure": "a calculated one from the Alexandria database"}, "values": {"host_band_gap_eV": 4.55, "stable_charges": [0, -1], "further_charges_may_be_stable": true, "transition_levels": [{"charges": "0/-1", "above_valence_band_eV": 0.5, "below_conduction_band_eV": 4.04}]}, "ground_state": {"method": "r²SCAN", "program": "our DFT code", "energy_above_hull_meV_per_atom": 58, "magnetic_order": "none"}, "notes_on_the_results": {"notes": ["VASP then ran HSE06 on three of the defect's structures and on the perfect cell, with the atoms held. Those are the states that were stable in r²SCAN or might become so, and the hybrid hasn't tested any other charge. The valence-band top is the perfect cell's highest level, moved by r²SCAN's step from its k-point to the true top, and the gap of 4.5 eV is HSE06's by our DFT code. These values leave out spin–orbit coupling, which narrows the ground state's gap by 0.02 eV.", "As the Fermi level rises through the gap, the defect's charge goes from 0 to −1. (0/−1) lies 0.50 eV above the valence-band top and 4.04 eV below the conduction-band bottom. No positive state was found to be stable in the gap (but no starting structure put a second hole into the first one's distortion).", "Counting from the valence-band top, the study from r²SCAN's energies, in the same gap, has (0/−1) at 0.53 eV. That study's energy at a charge of 0 isn't plain r²SCAN's, whose self-interaction tends to spread a carrier. The trapped hole's energy is taken from its orbital, as calculated in the same structure without that carrier.", "At a charge of −1, it has 4 Hf at 2.09 to 2.28 Å, where O had 4 Hf at 2.13 to 2.42 Å. At a charge of 0, with one unpaired electron and 77% of the atoms' spin on one N, it has 4 Hf at 2.10 to 2.29 Å, where O had 4 Hf at 2.13 to 2.42 Å.", "With self-interaction taken out, the study in r²SCAN traps a hole 0.53 eV from the valence-band top, at a charge of 0. Methods can differ by half an eV or more on such a carrier, even on one structure.", "HSE06 often makes so wide a gap too narrow, by a few tenths of an eV or, in the widest, by over 2 eV, so levels may lie further from one edge or both than is given, and one just inside the true gap may be missed.", "The remaining notes are on the crystal's structure and ground state.", "The crystal lies 58 meV per atom above another structure of this formula, one from our own calculations in space group Cmc2_1."]}, "run_times": {"this_property": ["Our DFT code, r²SCAN single point (16 atoms, 48 k-points): 26 s on 4 vCPUs (Intel Xeon).", "Our DFT code, HSE06 single point with band energies (16 atoms, 24 k-points, bands at 5 k-points): 3.0 min on 16 vCPUs (Intel Xeon).", "Our DFT code, r²SCAN single point with band energies (16 atoms, 96 k-points, bands at 4 k-points): 47 s on 4 vCPUs (Intel Xeon).", "Our DFT code, r²SCAN DFPT Γ-point phonons, permittivity and Born charges with their ground state (16 atoms, 48 k-points, further k-points of its own for the field's response): 94 s on 16 vCPUs (Intel Xeon).", "pydefect, finite-size charge corrections, 19 runs: 1 to 4 s each on 4 vCPUs, summing to 54 s.", "Its runs, timed or not, include those on the perfect crystal, and the semilocal search for the defect's structures."]}}